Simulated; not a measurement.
{"formula": "Zr4Fe3Rh", "space_group": "Pmmm", "property": "magnetocrystalline anisotropy and orbital moments", "method": {"name": "r²SCAN with spin–orbit coupling, in the projected form, by second variation, summed by tetrahedra", "program": "dft", "known_error": "On 20 ferromagnetic metals in our tests, given their measured structures and orders, it had the measured easy direction for 16 and the anisotropy constant within a factor of two for 10, but another order can reverse its sign. r²SCAN has no unique form for spins that can tilt. On 60 random magnets with small cells, in the DFT code but with smearing, older PAW data and coarser k-meshes, the spin–orbit part in its multicollinear form, which we trust less, differed from the projected form's by a median of 21%, and had the other sign for 6. In the projected form, second variation came within 10% of self-consistent runs for 56 of the 58 of those that had both."}, "notes": ["The anisotropy is for 0 K, and includes the dipolar energy. We haven't tested the orbital moments against measurements.", "An element's sites are numbered as they come in the structure.", "The remaining notes are on the crystal's structure and ground state.", "r²SCAN puts the magnetic metals Cr, Fe and Co too low in energy beside many of their compounds, so one that has been made can seem unstable, most of all where that element is among its competing phases.", "r²SCAN can give a metal moments that are too large, or that the real one lacks, and can choose the wrong order."], "caution": "Some of these results are doubtful; see the notes after them.", "structure": {"cell": {"a": 3.219, "b": 4.592, "c": 9.113}, "sites": [["Zr", "1a", 0, 0, 0], ["Zr", "1c", 0, 0, 0.5], ["Zr", "2r", 0, 0.5, 0.2423], ["Fe", "1f", 0.5, 0.5, 0], ["Fe", "2s", 0.5, 0, 0.2524], ["Rh", "1h", 0.5, 0.5, 0.5]], "relaxed_in": "r²SCAN", "starting_structure": "a calculated one from the Alexandria database"}, "values": {"anisotropy_constant_MJ_per_m3": 0.068, "anisotropy_energy_meV_per_magnetic_atom": 0.019, "easy_axis": "a", "hard_axis": "b", "direction_is_clear_of_the_k_point_error": true, "spin_magnetisation_T": 0.17, "orbital_moments_μB": {"spins along a": {"Zr1": -0.022, "Zr2": -0.017, "Zr3": -0.02, "Fe1": 0.043, "Fe2": 0.038, "Rh": 0.019}, "spins along c": {"Zr1": -0.023, "Zr2": -0.012, "Zr3": -0.022, "Fe1": 0.045, "Fe2": 0.044, "Rh": 0.016}}}, "ground_state": {"method": "r²SCAN", "program": "dft", "energy_above_hull_meV_per_atom": 89, "magnetic_order": "ferrimagnetic", "kind_of_order_is_decided_in_this_method": false}, "notes_on_the_results": {"notes": ["Spin–orbit coupling is added to the collinear state by second variation. In r²SCAN the spin moments within atomic spheres are Zr1 −0.53, Zr2 −0.34, Zr3 −0.44, Fe1 1.78, Fe2 1.78, Rh 0.17 μB. The magnetic atoms are taken to be those of Fe1 and Fe2.", "The easiest direction is a. Spins along c cost 0.0192 meV per magnetic atom more, and along b, the hardest, 0.0907. The barrier between the first two is K = 0.068 MJ/m³, to within about 0.024 from the k-points and how they are summed.", "In meV per magnetic atom, the energy along c less that along a is made of +0.0030 from spin–orbit coupling in second variation with smearing, +0.0136 from removing the smearing and +0.0026 from the dipolar fields between the atoms (without a sample's shape). Half the change in each element's spin–orbit energy is Zr +0.0116, Fe +0.0058, Rh −0.0176. That splits what two elements cause together equally between them, and would add up to the first part if second order were exact. The shares leave out what removing the smearing adds, so they are at best a rough guide to which element causes the anisotropy.", "Orbital moments are means over a site's atoms, projected on orthogonalised (Löwdin) atomic orbitals, in second variation, and positive where parallel to the atom's spin.", "The anisotropy field 2|K|/M would be 0.99 T and the hardness 1.69, but no field, magnetic hardness or energy product is given as a value where μ₀M is under 0.2 T.", "The elements' parts nearly cancel, so second variation may be far off a self-consistent result.", "The dipolar part is summed over the spin density of the run without spin–orbit coupling. It leaves out each atom's field on itself, taking an atom to be all the points that lie nearest to it. With touching spheres as the atoms, it would be +0.0022 meV per magnetic atom, in place of +0.0026.", "In its projected form, r²SCAN sees the spin density only along the direction that is being tested, so a tilt of the spins away from that direction has no exchange field.", "The finest k-mesh has 2,048 points. The directions' energies are summed on it by tetrahedra, which have no smearing but converge more slowly with the k-mesh. The density, the spin and orbital moments and the elements' shares have a Gaussian smearing of 0.1 eV. The PAW data and the cutoff, of 561 eV, are the defaults of the DFT code.", "The remaining notes are on the crystal's structure and ground state.", "The magnetic order is undecided, since the lowest states are too close to rank with confidence."]}, "run_times": {"this_property": ["r²SCAN single point (8 atoms, 256 k-points, spin-polarised): 47 s on 4 vCPUs (Intel Xeon).", "NumPy and SciPy, dipolar sum over the spin density: 6 s on 4 vCPUs (Intel Xeon).", "r²SCAN single point with force-theorem magnetic anisotropy, continued from the converged state, 2 runs (8 atoms, 256 k-points, spin-polarised): 2.3 min and 7.8 min (2,048-point k-mesh for the non-self-consistent bands) on 4 vCPUs (Intel Xeon).", "Together these used 44 vCPU-minutes."]}}